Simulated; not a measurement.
{"formula": "ZnWO4", "space_group": "P2/c", "property": "a calculation that gave no result", "of": "the paramagnet's gap, local moments and mass enhancement, from its d electrons' repulsion", "method": {"name": "DFT+DMFT, starting from the crystal as relaxed in r²SCAN", "program": "Quantum ESPRESSO 7.5", "settings": {"double_counting": "following", "bands": "pbesol", "kelvin": 600, "anion_u": true}, "in_general": "Dynamical mean-field theory solves open d shells' density–density repulsion by quantum Monte Carlo, without magnetic order, spin–orbit coupling or correlations between atoms. It starts from DFT, with a fixed U lowering anions' p levels. U is from linear response (±0.5 eV), and J 70% of the atom's. Gaps are mostly within 1 eV of measurement (Fe₂O₃'s is nearly doubled), γ within about threefold. Some Mott insulators stay metallic. This calculation starts from PBEsol's bands. In our tests its gaps on r²SCAN's and PBEsol's bands differed by up to about 0.8 eV, either way. On r²SCAN's its γ was lower in 9 of 10 metals, typically by 15%, and so further below measurement in 8. On r²SCAN's bands over a third of the high-spin oxides of Mn, Fe and Co didn't settle, and so got no values. On PBEsol's, the fluoride MnF₂'s gap is 2 to 4 eV too narrow. Quantum ESPRESSO gives the bands and U. TRIQS gives the orbitals and lattice sums, and w2dynamics the Monte Carlo, which TRIQS repeats. Our own scripts run the loop, fit the self-energy, and derive gaps, masses and γ."}, "notes": ["Its times may leave out other runs that it had begun."], "structure": {"cell": {"a": 4.675, "b": 5.725, "c": 4.912, "beta": 90.57}, "sites": [["Zn", "2e", 0, 0.1797, 0.25], ["W", "2f", 0.5, 0.683, 0.25], ["O", "4g", 0.2438, 0.124, 0.5969], ["O", "4g", 0.2832, 0.394, 0.0635]], "relaxed_in": "r²SCAN", "starting_structure": "a measured one from the Crystallography Open Database"}, "notes_on_the_results": {"notes": ["In PBEsol without spin, the d shell of W has under 0.25 states in the nearest 1.5 eV of the filled bands or of the empty ones. That is this method's cut-off, so it finds no open shell to correlate."]}, "run_times": {"this_calculation": ["Quantum ESPRESSO, PBEsol ground state with its orbital projections (12 atoms): 19 s on 16 vCPUs (Intel Xeon)."]}}